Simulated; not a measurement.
{"formula": "NpAsS", "space_group": "P2_1/m", "property": "surface energy and work function", "of": {"face": "(0 0 1)", "termination": "S, with Np at 0.68 Å beneath it as cut"}, "method": {"name": "r²SCAN on a slab", "program": "dft", "known_error": "In our r²SCAN tests on four faces of Fe and Ni, work functions were 0.25 to 1.0 eV too low, and Fe's mean surface energy matched measurement; other magnets' are untested."}, "notes": ["The slab was started in the crystal's magnetic order, and no other was tried at the face.", "Its f electrons can settle in other orbitals than the crystal's, which isn't checked directly. In our tests that moved a metal's surface energy by about 0.1 J/m², and made an oxide's far too high.", "The surface stress is rough: in our test on one face of a metal, it went from 0.8 to 1.9 N/m with the mesh and the thickness.", "The moments are sizes, for each element's outermost atoms, however deep those lie. Each is within a sphere whose radius is about 0.4 of its atom's shortest bond, so a change in that bond at the face changes the value by that alone.", "The cut breaks 13.0 Np–S (2.90 Å) bonds per nm², for the two new faces together.", "The slab is bare and stoichiometric. A learned potential (PET-OMat) chose its cut and starting positions, from which r²SCAN relaxed it. A reconstruction may have been missed, and no other thickness was tried.", "The values leave out spin–orbit coupling.", "The remaining notes are on the crystal's structure and ground state.", "A partly filled 5f shell has several states in r²SCAN, and a calculation can end in one that is up to 0.1 eV per atom above the lowest, with another gap and another ranking of the magnetic orders. In our tests, r²SCAN's volumes for metals with moments on uranium, plutonium or americium ran from 6% too small to 15% too large. An order of the 5f electrons can distort a crystal far more here than it really does: in our tests it strained a cubic one by 3.5%.", "The ground state's moments on neptunium are the spins alone, without the orbital moments that spin–orbit coupling brings. The real moments on neptunium, and their order, may be quite different, and in many such metals they vanish.", "DFT can miss strong correlation in the 5f bands of neptunium, so the real states at the Fermi level may be quite different.", "r²SCAN can give a metal moments that are too large, or that the real one lacks, and can choose the wrong order."], "caution": "The crystal's structure or ground state is in some doubt; see the notes after the results.", "values": {"surface_energy_J_per_m2": 0.58, "work_function_eV": 4.58, "tensile_surface_stress_averaged_over_directions_N_per_m": 2.4, "outer_atoms_move_out_from_slab_middle_A": {"S": 0.07}, "moment_within_spheres_of_topmost_atoms_μB": {"Np": 3.66}, "their_moment_within_spheres_in_the_crystal_μB": {"Np": 3.63}}, "structure": {"cell": {"a": 3.946, "b": 3.898, "c": 8.544, "beta": 90.72}, "sites": [["Np", "2e", 0.2397, 0.25, 0.29], ["As", "2e", 0.7108, 0.25, 0.005], ["S", "2e", 0.2545, 0.25, 0.6299]], "relaxed_in": "r²SCAN", "starting_structure": "a calculated one from the Materials Project", "slab": {"atoms": 24, "thickness_A": 17.1, "surface_cell": {"a": 3.9, "b": 7.89, "gamma": 90.0}}}, "ground_state": {"method": "r²SCAN", "program": "dft", "energy_above_hull_meV_per_atom": 0, "magnetic_order": "ferromagnetic", "kind_of_order_is_decided_in_this_method": false}, "notes_on_the_results": {"notes": ["The remaining notes are on the crystal's structure and ground state.", "The crystal's relaxation began in space group P4/nmm with 6 atoms in the primitive cell, and didn't keep that symmetry.", "The magnetic order is undecided, since the lowest states are too close to rank with confidence.", "Spin–orbit coupling takes the ground state's density of states at the Fermi level from 0.11 to 0.15 per eV per atom."]}, "run_times": {"this_property": ["The learned potential PET-OMat, first guess at the structure, which DFT may not use (12 atoms): 8 s on 4 vCPUs (AMD EPYC).", "The learned potential PET-OMat, screening and relaxations of candidate slabs, 3 runs (at most 96 atoms): from 44 s (1 face) to 2.4 min (13 faces) on 16 vCPUs, summing to 4.0 min.", "r²SCAN relaxation in a fixed cell, 2 runs (24 atoms, 50 k-points, spin-polarised, cell with vacuum): 12 min (5 steps) and 15 min (7 steps) on 16 vCPUs.", "r²SCAN relaxation in a fixed cell (36 atoms, 25 k-points, spin-polarised, cell with vacuum, 8 steps): 2.8 h on 32 vCPUs (Intel Xeon).", "r²SCAN single point, 4 runs (spin-polarised): from 6.8 min (12 atoms, 833 k-points) to 11 min (24 atoms, 98 k-points, cell with vacuum) on 16 vCPUs (Intel Xeon), summing to 35 min.", "r²SCAN single point, 2 runs (spin-polarised, cell with vacuum): 39 min (24 atoms, 98 k-points) and 91 min (36 atoms, 49 k-points) on 32 vCPUs (Intel Xeon).", "r²SCAN single point, with its SCF unconverged, 2 runs (spin-polarised, cell with vacuum): 15 min (24 atoms, 98 k-points) and 37 min (36 atoms, 49 k-points) on 16 vCPUs (Intel Xeon).", "r²SCAN relaxation in a fixed cell, with its SCF unconverged, 2 runs (36 atoms, 25 k-points, spin-polarised, cell with vacuum): 97 min (7 steps) and 2.3 h (3 steps) on 16 vCPUs (Intel Xeon).", "r²SCAN relaxation in a fixed cell, unfinished (36 atoms, 25 k-points, spin-polarised, cell with vacuum): 5.0 h on 32 vCPUs (Intel Xeon).", "Together these used 413 vCPU-hours.", "These runs were for 4 cuts of its faces together."]}}